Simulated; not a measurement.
{"formula": "Sc3SbSe2", "space_group": "C2/c", "property": "band gap", "method": {"name": "HSE06, without phonons or spin–orbit coupling", "program": "dft", "known_error": "In our tests HSE06 closed several narrow gaps, of up to 0.3 eV, and an optical one of 0.75 eV. A zero can also be false where the real crystal has a lower symmetry."}, "notes": ["The calculation keeps the crystal's symmetry, so it could miss a gap that needs orbitals or charges to order, or atoms to pair."], "structure": {"cell": {"a": 6.871, "b": 11.901, "c": 6.866, "beta": 109.44}, "sites": [["Sc", "4c", 0.25, 0.25, 0], ["Sc", "8f", 0.2337, 0.0888, 0.4966], ["Sb", "4e", 0, 0.5791, 0.25], ["Se", "4e", 0, 0.2537, 0.25], ["Se", "4e", 0, 0.9161, 0.25]], "relaxed_in": "r²SCAN", "starting_structure": "a calculated one from the Alexandria database"}, "values": {"band_gap_eV": 0.0, "band_gap_with_spin_orbit_eV": null}, "ground_state": {"method": "r²SCAN", "program": "dft", "energy_above_hull_meV_per_atom": 42, "band_gap_eV": 0.0, "band_gap_with_spin_orbit_eV": 0.0, "magnetic_order": "none"}, "notes_on_the_results": {"notes": ["HSE06 with spin–orbit coupling wasn't run, since so plain a metal would have no gap with it either."]}, "run_times": {"this_property": ["HSE06 single point with band energies (12 atoms, 4×4×4 k-mesh, bands at 7 k-points): 3.8 min on 16 vCPUs (AMD EPYC)."]}}